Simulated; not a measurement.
{"formula": "C26H28CoN6O8", "space_group": "P-1", "property": "band gap", "method": {"name": "HSE06, without phonons or spin–orbit coupling", "program": "dft", "known_error": "In our tests on 44 magnetic insulators of 3d metals, HSE06 missed the measured gap, mostly an edge of absorption, by 0.7 eV on average, and was usually too wide."}, "notes": ["Excitations within a partly filled d shell can absorb light far below this gap.", "Coordinates of k are in the reciprocal axes of the conventional cell.", "The remaining notes are on the crystal's structure and ground state.", "r²SCAN+rVV10 can choose the wrong magnetic order, or give one to a crystal that really has none."], "caution": "The crystal's structure or ground state is in some doubt; see the notes after the results.", "values": {"band_gap_eV": 3.31, "gap_type": "direct", "valence_top_at": "zone-boundary point k = (0.5, 0, 0.5)", "conduction_bottom_at": "zone-boundary point k = (0.5, 0, 0.5)", "least_direct_gap_eV": 3.31}, "structure": {"cell": {"a": 7.019, "b": 7.554, "c": 12.977, "alpha": 83.83, "beta": 76.97, "gamma": 73.21}, "sites": [["N", "2i", 0.0799, 0.7226, 0.6117], ["N", "2i", 0.1136, 0.7168, 0.9611], ["N", "2i", 0.3818, 0.2791, 0.0795], ["H", "2i", 0.0906, 0.7826, 0.8046], ["H", "2i", 0.1292, 0.4026, 0.3208], ["H", "2i", 0.1073, 0.2899, 0.575], ["H", "2i", 0.1505, 0.6256, 0.1129], ["H", "2i", 0.1771, 0.5895, 0.2839], ["H", "2i", 0.1906, 0.919, 0.1457], ["H", "2i", 0.1835, 0.9514, 0.3726], ["H", "2i", 0.2755, 0.0865, 0.083], ["H", "2i", 0.3125, 0.4786, 0.7406], ["H", "2i", 0.3638, 0.3338, 0.1508], ["H", "2i", 0.3897, 0.3482, 0.4345], ["H", "2i", 0.4562, 0.2379, 0.8714], ["H", "2i", 0.4692, 1.0091, 0.234], ["H", "2i", 0.526, 0.2002, 0.0533], ["Co", "1a", 0, 0, 0], ["C", "2i", 0.1305, 0.1206, 0.7691], ["C", "2i", 0.1556, 0.6756, 0.859], ["C", "2i", 0.1876, 0.5872, 0.0313], ["C", "2i", 0.2161, 0.7561, 0.5523], ["C", "2i", 0.2627, 0.2381, 0.5859], ["C", "2i", 0.2788, 0.5053, 0.824], ["C", "2i", 0.302, 0.1411, 0.6802], ["C", "2i", 0.3116, 0.4115, 0.003], ["C", "2i", 0.3383, 0.8997, 0.3838], ["C", "2i", 0.3591, 0.3721, 0.8961], ["C", "2i", 0.3804, 0.7957, 0.4761], ["C", "2i", 0.4202, 0.2713, 0.5074], ["C", "2i", 0.5023, 0.0694, 0.6935], ["O", "2i", 0.0471, 0.8363, 0.2494], ["O", "2i", 0.1754, 0.0636, 0.8578], ["O", "2i", 0.2407, 0.4571, 0.2915], ["O", "2i", 0.2431, 0.97, 0.0745]], "relaxed_in": "r²SCAN+rVV10", "starting_structure": "a measured one from the Crystallography Open Database"}, "ground_state": {"method": "r²SCAN+rVV10", "program": "dft", "energy_above_hull_meV_per_atom": 176, "band_gap_eV": 1.55, "magnetic_order": "ferromagnetic", "kind_of_order_is_decided_in_this_method": false}, "notes_on_the_results": {"notes": ["Both edges belong to the minority spin.", "The conduction bands are as low at the zone-boundary point k = (0, 0.5, 0.5), to within 0.01 eV.", "The remaining notes are on the crystal's structure and ground state.", "Its volume ends 6% smaller than in the measured structure from which it began. The calculation leaves out thermal and zero-point expansion.", "The magnetic order is undecided, since the lowest states are too close to rank with confidence. The spins lie 7.0 Å or more apart and hardly couple, so they would be paramagnetic at all but the lowest temperatures."]}, "run_times": {"this_property": ["HSE06 single point with band energies (69 atoms, 12 k-points, bands at 6 k-points, spin-polarised): 2.2 min on 32 vCPUs (Intel Xeon)."]}}